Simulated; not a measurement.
{"formula": "MgMn4GaC2", "space_group": "P-6m2", "property": "magnetic moments under pressure", "method": {"name": "r²SCAN, from cells of slightly less and more volume with the shape and atoms relaxed, at 0 K", "program": "dft", "known_error": "In our tests of r²SCAN on three strongly magnetic metals, the net moment's fall with pressure was within 12% of the measured one in two of them, but three times too small in YFe₂, and in 29 crystals whose d ln m/d ln V was 1 or more, another meta-GGA found no magnetic order in half, and typically differed by a factor of two in the rest."}, "notes": ["r²SCAN can give V, Cr or Mn moments that are too large, or that the real metal lacks, and may then make it far too soft. In one test, on ten metals in which a third or more of the atoms were of those elements and had at least 1 μB, three bulk moduli were 24 to 43% below the measured ones, and the rest within 18%.", "The remaining notes are on the crystal's structure and ground state.", "r²SCAN can give a metal moments that are too large, or that the real one lacks, and can choose the wrong order."], "structure": {"cell": {"a": 2.928, "c": 13.023}, "sites": [["Mg", "1a", 0, 0, 0], ["Mn", "2g", 0, 0, 0.3427], ["Mn", "2h", "1/3", "2/3", 0.1816], ["Ga", "1d", "1/3", "2/3", 0.5], ["C", "2i", "2/3", "1/3", 0.2596]], "relaxed_in": "r²SCAN", "starting_structure": "a calculated one from the Open Quantum Materials Database"}, "values": {"log_moment_slope_with_log_volume": 0.64, "hydrostatic_bulk_modulus_GPa": 127}, "ground_state": {"method": "r²SCAN", "program": "dft", "energy_above_hull_meV_per_atom": 28, "magnetic_order": "antiferromagnetic"}, "notes_on_the_results": {"notes": ["With 2% less and more volume (steps of 0.02 in ln V), and the shape and atoms relaxed, in the same magnetic order, the pressure changes by +2.66 and −2.42 GPa, which is a bulk modulus of 127 GPa. Each 1% of volume changes a by 0.32% and c by 0.37%.", "The integral of the spin density's size, which is 1.56 μB per atom, changes by −1.29% when squeezed and by +1.28% when stretched, so d ln m/d ln V is 0.64."]}, "run_times": {"this_property": ["r²SCAN relaxation in a fixed cell, 5 runs (8 atoms, 1,156 k-points, spin-polarised): from 9 s (2 steps) to 24 s (3 steps) on 16 vCPUs (AMD EPYC), summing to 75 s."]}}